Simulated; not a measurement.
{"formula": "Sr2Au3Sn", "space_group": "Imm2", "property": "orbital make-up of the electronic states", "method": {"name": "r²SCAN, with Löwdin's projections of the states", "program": "our DFT code", "known_error": "In our tests on 61 crystals, our DFT code and VASP agreed within 0.05 eV on a centre and 1 point on a share nine times in ten, but another choice of orbitals often changes a share by 10 to 60% of itself, and typically moves a centre by 0.1 eV, or by 0.3 for an early metal's d and 0.7 for a metal's p."}, "notes": ["Our DFT code projects the states on free atoms' orbitals, made orthogonal by Löwdin's method, and our own script averages over energy, so counts and shares are approximate.", "A shell's centre is the mean energy of the middle 80% of its filled states, over all its element's atoms, and its marks are the means around their 10% and 90% points. Its count includes its share of the bonds, so a formally empty shell has one too.", "Energies are from the Fermi level, and states are counted down to −12 eV, or −17 for Sn 5s and Sn 5p. A shell may have gaps between its marks, so its centre is a mean and needn't be a level. Weight in a distant band can pull a mark far out, and the centre too.", "Densities of states are of both spins, and are converged to about 5%, except beside narrow peaks and in dips. Those at the Fermi level are averaged over about 0.1 eV, so beside a steep edge they take in its tail.", "The rest of the states lies in shells that aren't named, such as most elements' outer s, or in no orbital, as between the atoms. Most metals' empty p shells aren't projected on, so their neighbours' counts and shares take in part of that weight.", "The empty d shell of Sr is projected on for the shares, and not for the counts.", "The d shell of Sr is wide enough to take in part of the neighbours' states, so its weight at the Fermi level can be too high.", "These states are calculated without spin–orbit coupling, which would split Au 5d and Sn 5p."], "values": {"filled_shells": {"Au 5d": {"electrons_per_atom": 9.8, "centre_eV": -4.68, "lower_mark_eV": -5.8, "upper_mark_eV": -3.4}, "Sn 5s": {"electrons_per_atom": 1.7, "centre_eV": -7.41, "lower_mark_eV": -8.9, "upper_mark_eV": -2.2}, "Sn 5p": {"electrons_per_atom": 3.4, "centre_eV": -2.44, "lower_mark_eV": -5.6, "upper_mark_eV": -0.3}}, "states_at_the_fermi_level_per_eV_per_atom": 0.53, "mean_states_per_eV_per_atom_in_ranges_from_the_fermi_level": {"−1.5 to 0 eV": 0.39, "−0.3 to 0 eV": 0.41, "0 to 0.3 eV": 0.59, "0 to 1.5 eV": 0.51}, "shares_at_the_fermi_level_percent": {"Sr 4d": 31, "Sn 5p": 30, "Au 5d": 8, "Sn 5s": 1, "the rest": 29}, "states_at_the_fermi_level_per_eV_per_atom_of_its_element": {"Sr 4d": 0.5, "Au 5d": 0.081, "Sn 5s": 0.047, "Sn 5p": 0.96}}, "structure": {"cell": {"a": 4.452, "b": 4.45, "c": 16.838}, "sites": [["Sr", "2a", 0, 0, 0], ["Sr", "2b", 0, 0.5, 0.2679], ["Au", "2a", 0, 0, 0.4257], ["Au", "2a", 0, 0, 0.5865], ["Au", "2b", 0, 0.5, 0.8325], ["Sn", "2b", 0, 0.5, 0.6706]], "relaxed_in": "r²SCAN", "starting_structure": "a calculated one from the Alexandria database"}, "ground_state": {"method": "r²SCAN", "program": "our DFT code", "energy_above_hull_meV_per_atom": 85, "magnetic_order": "none"}, "notes_on_the_results": {"notes": ["Within 1.5 eV of the Fermi level the density of states, per eV and atom and averaged over about 0.1 eV, is highest (0.73) at +0.35 eV. Within 1.5 eV of the Fermi level it is lowest (0.19) at the lower end of that range.", "The remaining notes are on the crystal's structure and ground state.", "Another structure of this formula, one from Alexandria in space group Pmm2, lies 50 meV per atom below the crystal."]}, "run_times": {"this_property": ["Our DFT code, r²SCAN single point with density of states, 2 runs (6 atoms, 8×8×8 k-mesh, 15×15×15 k-mesh for the density of states): 60 to 71 s each on 16 vCPUs (Intel Xeon).", "Of these, the runs added for the analysis of the shells (methods run: r²SCAN) used 19 vCPU-minutes.", "Of these, the runs added for the analysis of the Fermi level (methods run: r²SCAN) used 16 vCPU-minutes.", "A calculation may also rest on runs that weren't added for it."]}}